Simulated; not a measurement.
{"formula": "AgInTe2", "space_group": "I-42d", "property": "point defect", "of": {"defect": "In on Ag's site"}, "method": {"name": "r²SCAN+rVV10 supercell at one k-point, searched from several starting structures in PBEsol, corrected for its size, and set against HSE06's band edges", "program": "VASP 6.6.1, with our DFT code for the band edges and the permittivity, and pydefect 0.10.1 for the correction", "known_error": "This sort of defect wasn't checked systematically, but donors' levels deeper than 0.1 eV were 0.4 eV from measured ones on average, and anion vacancies' 0.6 eV; formation energies were 0.5 eV off for Schottky and Frenkel pairs, nearly all in halides, and a like calculation of neutral oxygen vacancies was 0.8 eV off."}, "notes": ["Charges from +2 to 0 were calculated, in a supercell of 48 atoms whose images lie 12.1 Å apart. There, at one mean-value k-point, away from Γ, VASP relaxed nine defect structures with PBEsol, and then, with r²SCAN+rVV10, the best at each charge that the defect held. A relaxation stops, often at its first step in the second functional, once it is predicted to gain under 4 meV more in the first or 8 meV in the second, and that gain is counted. One that runs out of steps may have up to 50 meV left. The size correction (after Kumagai and Oba) uses a static permittivity of 11.9 to 12.6 by axis.", "The remaining notes are on the crystal's structure and ground state.", "r²SCAN+rVV10 puts Cu's and Ag's filled d levels too high, so such a compound's gap is typically 0.6 to 1.1 eV too narrow, and can close.", "With spin–orbit coupling a gap in r²SCAN+rVV10 is usually too narrow, so it needn't be nearer the real one than the gap without."], "caution": "Some of these results are doubtful; see the notes after them.", "structure": {"cell": {"a": 6.476, "c": 12.758}, "sites": [["Ag", "4a", 0, 0, 0], ["In", "4b", 0, 0, 0.5], ["Te", "8d", 0.2457, 0.25, 0.125]], "relaxed_in": "r²SCAN+rVV10", "starting_structure": "a measured one from the Crystallography Open Database"}, "values": {"host_band_gap_eV": 0.99, "stable_charges": [2, 0], "further_charges_may_be_stable": true, "transition_levels": [{"charges": "+2/0", "above_valence_band_eV": 0.81, "below_conduction_band_eV": 0.18}], "formation_energy_with_fermi_level_at_valence_band_top_eV": {"+2": -0.38, "0": 1.23}, "formation_energy_with_fermi_level_in_mid_gap_eV": 0.61, "growth_for_these_energies": {"favours_the_defect": "most", "chemical_potentials_from_elements_at_0_K_eV": {"In": -0.45, "Ag": 0.0}, "in_equilibrium_with": ["solid InTe (structure by analogy)"]}, "opposite_growth": {"chemical_potentials_from_elements_at_0_K_eV": {"In": -1.18, "Ag": -0.12}, "in_equilibrium_with": ["elemental Te", "solid Ag₂Te from our own calculations"], "adds_to_formation_energy_eV": 0.6}}, "ground_state": {"method": "r²SCAN+rVV10", "program": "our DFT code", "energy_above_hull_meV_per_atom": 0, "magnetic_order": "none"}, "notes_on_the_results": {"notes": ["Aligned by the mean electrostatic potential, HSE06's valence-band top lies 0.27 eV below r²SCAN+rVV10's, and its conduction-band bottom 0.18 eV above r²SCAN+rVV10's, whose gap is 0.54 eV with the supercell's settings. These values leave out spin–orbit coupling, which narrows the ground state's gap by 0.19 eV. Unless it is said below, a deep level stays put while those edges move, so its depth changes by that edge's shift.", "The level (+2/0) takes more than one electron at once, but there the charge +1 lies 0.05 eV higher with its electron self-trapped (and its self-interaction taken out), so near that a negative U isn't shown.", "At a charge of +2, it has 4 Te at 2.82 Å, where Ag had 4 Te at 2.77 Å. At a charge of 0, it has 3 Te at 2.97 to 3.06 Å, 1 Ag at 3.03 Å and 2 In at 3.31 Å, where Ag had 4 Te at 2.77 Å, and lies 2.0 Å off the site.", "No run was made at a negative charge, since the search stops where PBEsol shows no level of the defect's own for more electrons, so such a state isn't ruled out.", "These further numbers aren't settled. The distortion that traps the electron costs 0.28 eV, so that its light would peak at 0.57 eV.", "With the Fermi level at the valence-band top, the formation energy is 0.47 eV at a charge of +1. By these runs that charge is never stable.", "With the Fermi level less than 0.19 eV above the valence-band top its energy is below zero, so it would form until it had pushed the Fermi level back.", "At a charge of 0 it has moved so far that it is really an interstitial beside a vacancy. Places off the site weren't searched at a charge of +2, and so small an ion may lie lower at one. Only the nearest neighbours are listed, so longer bonds may be left out."]}, "run_times": {"this_property": ["Our DFT code, r²SCAN single point, 2 runs (8 atoms): 7 s (32 k-points) and 9 s (147 k-points) on 4 vCPUs (Intel Xeon 6975P-C).", "Our DFT code, r²SCAN single point with band energies, 3 runs (8 atoms): from 8 s (5×5×5 k-mesh, bands at 3 k-points) to 17 s (5×5×5 k-mesh, bands at 61 k-points) on 4 vCPUs, summing to 37 s.", "Our DFT code, HSE06 single point, 2 runs (8 atoms, 75 k-points): 43 to 45 s each on 16 vCPUs (AMD EPYC).", "Our DFT code, r²SCAN DFPT Γ-point phonons, permittivity and Born charges with their ground state (8 atoms, 147 k-points, 147-point k-mesh for the density and further k-points of its own for the field's response): 68 s on 16 vCPUs (AMD EPYC).", "pydefect, finite-size charge corrections, 13 runs: 2 to 3 s each on 4 vCPUs (AMD EPYC), summing to 31 s.", "Its runs, timed or not, include those on the perfect crystal, and any on an element, but not those behind its hull of competing phases."]}}